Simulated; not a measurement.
{"formula": "Ti2MnRu", "space_group": "P4/mmm", "property": "magnetic moments under pressure", "method": {"name": "r²SCAN, from cells of slightly less and more volume with the shape and atoms relaxed, at 0 K", "program": "dft", "known_error": "In our tests of r²SCAN on three strongly magnetic metals, the net moment's fall with pressure was within 12% of the measured one in two of them, but three times too small in YFe₂, and in 29 crystals whose d ln m/d ln V was 1 or more, another meta-GGA found no magnetic order in half, and typically differed by a factor of two in the rest."}, "notes": ["The remaining notes are on the crystal's structure and ground state.", "r²SCAN can give a metal moments that are too large, or that the real one lacks, and can choose the wrong order."], "caution": "The crystal's structure or ground state is in some doubt; see the notes after the results.", "structure": {"cell": {"a": 3.03, "c": 6.096}, "sites": [["Ti", "2g", 0, 0, 0.2469], ["Mn", "1c", 0.5, 0.5, 0], ["Ru", "1d", 0.5, 0.5, 0.5]], "relaxed_in": "r²SCAN", "starting_structure": "a calculated one from the Open Quantum Materials Database"}, "values": {"log_moment_slope_with_log_volume": null, "hydrostatic_bulk_modulus_GPa": null}, "ground_state": {"method": "r²SCAN", "program": "dft", "energy_above_hull_meV_per_atom": 3, "magnetic_order": "ferromagnetic"}, "notes_on_the_results": {"notes": ["Under pressure the stress doesn't follow the strain smoothly, as happens near a transition, so the numbers that follow may be far off, and don't count as results. With 2% less and more volume (steps of 0.02 in ln V), and the shape and atoms relaxed, in the same magnetic order, the pressure changes by +2.82 and −1.15 GPa, which is a bulk modulus of 99.4 GPa. Each 1% of volume changes a by 0.29% and c by 0.42%. The integral of the spin density's size, which is 0.81 μB per atom, changes by −16.95% when squeezed and by +25.41% when stretched, so d ln m/d ln V is 10.59. The net moment changes by −0.084 and +0.184 μB per formula unit.", "The remaining notes are on the crystal's structure and ground state.", "Learned potentials relaxed some other structures of this formula and put them higher, and DFT didn't calculate them, so one may still be lower."]}, "run_times": {"this_property": ["r²SCAN relaxation in a fixed cell, 7 runs (4 atoms, 3,872 k-points, spin-polarised): from 13 s (1 step) to 27 s (4 steps) on 16 vCPUs (AMD EPYC), summing to 2.4 min."]}}